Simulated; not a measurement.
{"formula": "C16H14CdN6S4", "space_group": "P-1", "property": "spin–orbit splittings at the band edges", "method": {"name": "r²SCAN with spin–orbit coupling", "program": "dft", "known_error": "In our tests on 11 semiconductors with no atom heavier than tellurium, r²SCAN's split-off energies were typically 5% under the measured ones (in Carrier and Wei, arXiv:cond-mat/0403409), while its gaps are usually too narrow, and its spin splittings have had only one test against measurement (Sakano et al., arXiv:1205.3005)."}, "notes": ["The bands, and so the gap, were made self-consistent with spin–orbit coupling, with no atom moved.", "The crystal has an inversion, which with time reversal keeps every level twofold, so no band's spins are split.", "Coordinates of k are in the reciprocal axes of the conventional cell.", "The remaining notes are on the crystal's structure and ground state.", "The gap in r²SCAN+rVV10 is typically 20 to 30% too narrow, by our tests."], "structure": {"cell": {"a": 5.803, "b": 9.196, "c": 10.673, "alpha": 105.42, "beta": 104.74, "gamma": 103.31}, "sites": [["Cd", "1a", 0, 0, 0], ["C", "2i", 0.0127, 0.4043, 0.7828], ["C", "2i", 0.046, 0.8998, 0.6955], ["C", "2i", 0.1072, 0.5047, 0.2755], ["C", "2i", 0.3649, 0.8097, 0.306], ["C", "2i", 0.3641, 0.5681, 0.3522], ["C", "2i", 0.4226, 0.7979, 0.9815], ["C", "2i", 0.4929, 0.7229, 0.3652], ["C", "2i", 0.504, 0.5239, 0.5761], ["N", "2i", 0.0418, 0.0352, 0.2264], ["N", "2i", 0.1182, 0.7444, 0.2348], ["N", "2i", 0.2712, 0.8532, 0.0089], ["H", "2i", 0.0307, 0.817, 0.197], ["H", "2i", 0, 0.3854, 0.2626], ["H", "2i", 0.2109, 0.4453, 0.843], ["H", "2i", 0.3112, 0.4982, 0.5773], ["H", "2i", 0.3075, 0.2237, 0.5765], ["H", "2i", 0.4505, 0.931, 0.3136], ["H", "2i", 0.4004, 0.3485, 0.3713], ["S", "2i", 0.1607, 0.8091, 0.5877], ["S", "2i", 0.3707, 0.2839, 0.0568]], "relaxed_in": "r²SCAN+rVV10", "starting_structure": "a measured one from the Crystallography Open Database"}, "values": {"r²SCAN_gap_without_the_coupling_eV": 2.55, "r²SCAN_gap_with_the_coupling_eV": 2.55, "valence_top_at": "zone-boundary point k = (0.5, 0, −0.5)", "conduction_bottom_at": "zone-boundary point k = (0.5, −0.5, 0)", "valence_spin_splitting_meV": 0, "valence_spin_splitting_coefficient_α_eV_Å": 0, "conduction_spin_splitting_meV": 0, "conduction_spin_splitting_coefficient_α_eV_Å": 0}, "ground_state": {"method": "r²SCAN+rVV10", "program": "dft", "energy_above_hull_meV_per_atom": 215, "magnetic_order": "none"}, "notes_on_the_results": {"notes": ["Without the coupling, neither edge is a threefold level that lies clear of the other bands, so no split-off energy is given."]}, "run_times": {"this_property": ["r²SCAN single point, 2 runs (41 atoms): 8 s (24 k-points) and 17 s (84 k-points) on 16 vCPUs (AMD EPYC).", "r²SCAN single point with band energies, 3 runs (41 atoms, 24 k-points): from 11 s (bands at 30 k-points) to 19 s (bands at 67 k-points) on 16 vCPUs (AMD EPYC), summing to 48 s.", "r²SCAN+SOC single point with band energies (41 atoms, 24 k-points, with a search for the band edges over many further k-points): 35 s on 16 vCPUs (AMD EPYC).", "Together these used 29 vCPU-minutes."]}}